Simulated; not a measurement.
{"material": "amorphous SiO₂/largely crystalline HfO₂ with an oxide layer of 75% W and 25% Yb", "family": "dipole layers between amorphous silica and largely crystalline hafnia", "design": {"dopant": "W", "codopant": "Yb", "share": 25}, "added_cations_1e14_per_cm2": {"W": 5.44, "Yb": 1.81}, "method": "Learned potentials made this structure. NEP89 quenched the two films, and PET-MAD relaxed them, and then, with every mass set to 25 u, melted the middle of the stack at 5000 K, held it at 3200 K for 4.5 ps, cooled it to 1400 K in 9 ps and then to 100 K, and relaxed it. r²SCAN in VASP at 420 eV (PAW, Γ point, dipole correction) then relaxed it for up to 12 steps, towards 0.12 eV/Å. Atoms tagged 0 stayed where the potentials put them, and those tagged 2 moved as one body. A threshold shift is the vacuum step of a blank, which is the same stack with a layer of HfO₂, less this stack's. The learned potential is poor for open 4f shells, so it melted Lu in place of Yb, and only the DFT relaxation tells the two apart. There Yb is trivalent, with its 4f electrons held in the core, so their levels are left out of the gap. Our DFT code has no PAW file of Eu, Gd or Yb with 4f in the core, so VASP calculated these cells. The undoped ones are our DFT code's.", "check_against_measurements": "This method missed its check: for six elements, differences between mean shifts were 0.32 V off, where 0.25 was allowed and predicting no change gives 0.44. That supports a large change's direction, and not its size. The other quantities are unchecked. No measured shift was compared for W. No measured shift was compared for Yb.", "limits": "There is no silicon channel, gate metal or fixed charge, and the layer was put at the interface by hand. The potentials have no explicit long-range electrostatics. PET-MAD's energies favour large dipoles more than r²SCAN's do, so it probably exaggerates differences between layers. The slab's free faces can set its gap. The melt's height is fixed by an assumed volume for each oxide, which the added thickness mostly repeats.", "note": "This is one small glass. Its step scatters from glass to glass by 0.6 to 1.2 V, depending on the layer, so only the mean of many is a prediction. A state's shares are of its weight inside VASP's PAW spheres, and another division would give other shares.", "zero_of_the_shifts": "The blank only adds HfO₂ to HfO₂, which should shift nothing, yet its vacuum step lies 0.26 ± 0.05 V from that of the stack with no layer, for an unknown cause. So the zero of these shifts is unsure by about that much, and those from the blank were mostly more negative than the measured ones. This layer's mean shift is negative from the blank and positive from the stack with no layer, so the calculation doesn't show which way it moves a threshold.", "threshold_shift_of_all_cells_V": {"mean": -0.183, "standard_error": 0.09, "cells": 126, "mean_from_the_stack_with_no_layer": 0.083}, "r2SCAN": {"vacuum_step_hafnia_less_silica_eV": -1.239, "slab_gap_eV": 3.144, "highest_filled_state_shares": {"O": 0.94, "Si": 0.0, "Hf": 0.03, "Yb": 0.01, "W": 0.02}, "lowest_empty_state_shares": {"O": 0.23, "Si": 0.0, "Hf": 0.06, "Yb": 0.01, "W": 0.7}, "threshold_shift_V": -0.615, "largest_force_left_eV_per_angstrom": 0.128, "dopants": {"W": {"effective_coordination_number": 4.27, "oxygen_bond_angstrom": 1.836, "share_of_its_oxygens_on_Si": 0.04, "share_of_its_oxygens_on_Hf": 0.52}, "Yb": {"effective_coordination_number": 4.79, "oxygen_bond_angstrom": 2.161, "share_of_its_oxygens_on_Si": 0.3, "share_of_its_oxygens_on_Hf": 0.1}}, "Si_O_Si_bridges": 46, "oxygens_on_one_Si": 4, "O_O_bonds": 0}, "structure_from_the_learned_potentials": {"cell_angstrom": [10.5, 10.5, 30.0], "elements": "O O O O O O O O O O Si O O Si O Si O Si Si Si O O Si O Si Si O O O O O O O O O Si Si Si Si O O O O Si Si Si Si O O O O O O Si O Si Si Si O Si Si O O O Si O O O O O O O Hf O O Hf O O O Hf Hf O Hf O Hf Hf Hf Hf O Hf O O Hf O O O Hf Hf Hf O O O O O O O O O O O O Hf Hf O Hf Hf O O O Hf O O Hf O O O O O Hf O O O O O O Hf O O Hf O O O O Hf O O O O Yb O Yb O W O O O O O O O O O O W O O W O W W O O W", "tags": "00000010100110011001011100111000000101111111001101010010101110101011111111121122221111221121212211222221111222121122121111112121212212212211222211111111111111111111111111111", "positions_angstrom": [[5.554, 1.892, 6.1], [6.562, 4.452, 5.592], [10.26, 9.547, 7.537], [0.335, 1.472, 8.656], [4.855, 10.169, 7.464], [3.696, 0.195, 5.124], [9.941, 4.464, 11.656], [0.95, 10.071, 5.21], [1.179, 8.583, 12.414], [6.982, 8.707, 7.565], [5.445, 3.518, 6.394], [3.437, 7.274, 13.239], [4.762, 0.925, 11.179], [2.313, 3.588, 6.028], [0.058, 5.784, 7.803], [3.368, 7.098, 9.202], [0.987, 6.198, 13.051], [0.138, 5.9, 6.188], [1.889, 1.726, 8.26], [4.544, 7.624, 12.151], [4.656, 7.613, 8.369], [1.95, 7.755, 8.644], [1.842, 7.54, 13.467], [8.115, 3.988, 9.608], [2.177, 0.62, 5.584], [10.296, 10.442, 8.866], [7.374, 4.524, 12.069], [2.222, 0.256, 11.742], [8.634, 2.215, 11.424], [8.821, 9.131, 5.507], [3.919, 3.954, 5.936], [5.776, 3.847, 7.984], [0.394, 7.495, 5.839], [2.238, 0.575, 7.192], [6.264, 9.827, 5.324], [5.766, 10.169, 11.269], [7.304, 8.705, 5.952], [3.197, 1.352, 11.08], [1.125, 6.333, 8.953], [9.031, 6.834, 12.35], [8.857, 0.186, 9.621], [6.019, 5.417, 9.979], [3.813, 7.402, 10.73], [3.741, 3.429, 13.099], [7.601, 5.665, 6.034], [6.919, 4.729, 8.788], [8.681, 0.621, 11.194], [8.271, 9.624, 20.977], [7.612, 5.646, 7.656], [4.767, 4.338, 12.196], [9.173, 5.46, 5.588], [5.15, 9.105, 12.325], [2.057, 3.175, 7.575], [10.387, 9.056, 5.995], [0.71, 9.671, 9.96], [5.102, 0.3, 5.98], [5.959, 5.169, 11.579], [5.566, 8.991, 8.33], [2.643, 5.595, 9.119], [0.874, 9.893, 11.557], [8.564, 3.785, 11.171], [7.103, 7.134, 5.497], [5.881, 6.64, 12.323], [1.957, 2.213, 5.161], [10.34, 6.058, 11.867], [1.336, 4.87, 5.678], [5.852, 9.448, 9.828], [9.937, 9.179, 19.352], [2.93, 2.673, 11.92], [0.366, 6.456, 10.366], [2.859, 1.59, 9.523], [7.259, 0.062, 11.727], [1.373, 2.869, 19.462], [1.218, 1.597, 21.202], [8.1, 6.939, 20.904], [1.258, 7.15, 23.344], [6.246, 4.58, 16.751], [4.143, 10.408, 15.912], [8.258, 5.784, 24.82], [10.008, 4.485, 24.449], [4.76, 1.901, 23.347], [4.76, 5.782, 24.816], [10.044, 5.331, 20.773], [6.568, 1.372, 19.347], [2.473, 9.008, 16.642], [6.436, 0.083, 20.783], [6.506, 9.734, 24.446], [6.511, 4.488, 24.447], [6.508, 3.88, 19.253], [4.763, 2.717, 19.473], [6.506, 8.261, 23.054], [8.722, 5.254, 17.237], [1.257, 1.899, 23.348], [1.152, 6.84, 21.231], [1.257, 8.59, 24.869], [8.256, 0.532, 24.823], [4.563, 8.027, 19.384], [10.06, 0.252, 20.767], [10.006, 9.736, 24.447], [3.009, 3.011, 23.062], [10.008, 3.011, 23.061], [8.255, 8.591, 24.866], [4.761, 3.341, 24.873], [2.998, 1.494, 19.274], [10.164, 1.325, 19.05], [1.279, 9.552, 20.942], [4.783, 4.25, 21.046], [4.754, 0.532, 24.819], [10.008, 8.261, 23.057], [3.008, 8.262, 23.057], [8.179, 4.414, 21.021], [8.257, 7.149, 23.342], [3.051, 5.36, 20.772], [5.719, 6.348, 18.702], [4.757, 7.15, 23.342], [3.009, 4.485, 24.449], [3.109, 3.995, 19.219], [1.259, 5.78, 24.817], [9.054, 0.141, 16.828], [6.389, 5.376, 20.649], [4.853, 2.276, 17.421], [1.324, 4.323, 21.015], [1.245, 8.017, 19.541], [2.915, 6.778, 19.362], [8.259, 3.342, 24.873], [8.414, 1.64, 21.21], [10.005, 5.732, 22.861], [3.777, 5.409, 16.414], [8.258, 1.899, 23.349], [4.747, 1.547, 21.21], [1.257, 3.339, 24.876], [3.0, 0.483, 22.862], [4.831, 6.855, 21.136], [3.008, 5.734, 22.862], [10.004, 0.483, 22.863], [2.959, 0.198, 20.732], [4.758, 8.59, 24.87], [6.505, 0.484, 22.862], [8.227, 2.834, 19.573], [2.871, 9.263, 18.897], [1.255, 0.531, 24.821], [6.51, 5.733, 22.859], [6.511, 3.012, 23.059], [3.006, 9.737, 24.447], [10.002, 3.841, 19.446], [9.213, 7.16, 15.391], [6.601, 2.188, 15.554], [8.26, 4.367, 14.743], [7.82, 6.339, 13.944], [0.696, 5.57, 16.363], [1.379, 3.742, 15.531], [2.836, 2.198, 15.782], [10.367, 1.247, 16.93], [1.008, 2.852, 17.508], [8.559, 2.668, 17.443], [6.592, 8.857, 19.41], [9.966, 0.068, 12.032], [4.335, 7.941, 17.204], [1.306, 0.121, 16.764], [10.332, 2.171, 15.372], [1.87, 8.168, 14.958], [4.64, 2.342, 13.976], [10.019, 6.669, 19.186], [7.569, 3.544, 16.177], [2.731, 4.205, 14.02], [4.644, 9.539, 20.792], [5.19, 6.286, 16.804], [6.096, 6.757, 15.333], [4.483, 1.658, 15.774], [8.368, 8.207, 19.535], [8.278, 7.824, 17.8], [0.93, 7.926, 17.475], [9.856, 6.575, 16.946]]}, "structure_after_r2SCAN": {"cell_angstrom": [10.5, 10.5, 30.0], "elements": "O O O O O O O O O O Si O O Si O Si O Si Si Si O O Si O Si Si O O O O O O O O O Si Si Si Si O O O O Si Si Si Si O O O O O O Si O Si Si Si O Si Si O O O Si O O O O O O O Hf O O Hf O O O Hf Hf O Hf O Hf Hf Hf Hf O Hf O O Hf O O O Hf Hf Hf O O O O O O O O O O O O Hf Hf O Hf Hf O O O Hf O O Hf O O O O O Hf O O O O O O Hf O O Hf O O O O Hf O O O O Yb O Yb O W O O O O O O O O O O W O O W O W W O O W", "tags": "00000010100110011001011100111000000101111111001101010010101110101011111111121122221111221121212211222221111222121122121111112121212212212211222211111111111111111111111111111", "positions_angstrom": [[5.554, 1.892, 6.1], [6.562, 4.452, 5.592], [10.26, 9.547, 7.537], [0.335, 1.472, 8.656], [4.855, 10.169, 7.464], [3.696, 0.195, 5.124], [9.846, 4.474, 11.686], [0.95, 10.071, 5.21], [1.173, 8.607, 12.352], [6.982, 8.707, 7.565], [5.445, 3.518, 6.394], [3.348, 7.259, 13.212], [4.766, 0.952, 11.193], [2.313, 3.588, 6.028], [0.058, 5.784, 7.803], [3.346, 7.121, 9.186], [0.832, 6.254, 13.047], [0.138, 5.9, 6.188], [1.889, 1.726, 8.26], [4.46, 7.66, 12.143], [4.656, 7.613, 8.369], [1.921, 7.753, 8.615], [1.752, 7.555, 13.434], [8.1, 3.987, 9.607], [2.177, 0.62, 5.584], [10.296, 10.442, 8.866], [7.247, 4.497, 12.02], [2.213, 0.327, 11.766], [8.564, 2.205, 11.414], [8.821, 9.131, 5.507], [3.919, 3.954, 5.936], [5.776, 3.847, 7.984], [0.394, 7.495, 5.839], [2.238, 0.575, 7.192], [6.264, 9.827, 5.324], [5.743, 10.172, 11.277], [7.304, 8.705, 5.952], [3.203, 1.368, 11.03], [1.114, 6.326, 8.957], [8.904, 6.873, 12.223], [8.852, 0.175, 9.619], [5.982, 5.442, 9.938], [3.747, 7.484, 10.71], [3.53, 3.528, 12.944], [7.601, 5.665, 6.034], [6.919, 4.729, 8.788], [8.656, 0.613, 11.188], [7.905, 9.721, 20.78], [7.612, 5.646, 7.656], [4.622, 4.483, 12.186], [9.173, 5.46, 5.588], [5.08, 9.135, 12.34], [2.057, 3.175, 7.575], [10.387, 9.056, 5.995], [0.74, 9.7, 9.949], [5.102, 0.3, 5.98], [5.868, 5.2, 11.533], [5.566, 8.991, 8.33], [2.636, 5.61, 9.152], [0.882, 9.94, 11.543], [8.483, 3.778, 11.186], [7.103, 7.134, 5.497], [5.819, 6.692, 12.257], [1.957, 2.213, 5.161], [10.232, 6.078, 11.83], [1.336, 4.87, 5.678], [5.825, 9.457, 9.833], [9.58, 9.24, 19.169], [2.882, 2.785, 11.67], [0.328, 6.434, 10.352], [2.904, 1.494, 9.462], [7.249, 0.019, 11.736], [1.028, 2.945, 19.243], [0.86, 1.668, 20.987], [7.75, 7.011, 20.687], [0.898, 7.204, 23.12], [5.984, 4.727, 16.587], [3.809, 10.504, 15.797], [7.898, 5.839, 24.596], [9.648, 4.54, 24.225], [4.4, 1.955, 23.123], [4.4, 5.836, 24.592], [9.706, 5.385, 20.568], [6.215, 1.47, 19.173], [2.195, 9.176, 16.543], [6.068, 0.167, 20.582], [6.146, 9.788, 24.222], [6.151, 4.543, 24.223], [6.154, 3.969, 19.068], [4.409, 2.818, 19.294], [6.146, 8.316, 22.83], [8.495, 5.312, 17.034], [0.897, 1.954, 23.125], [0.792, 6.902, 21.034], [0.897, 8.644, 24.646], [7.896, 0.586, 24.6], [4.218, 8.109, 19.216], [9.706, 0.324, 20.563], [9.646, 9.79, 24.223], [2.649, 3.065, 22.839], [9.648, 3.066, 22.837], [7.895, 8.645, 24.642], [4.401, 3.396, 24.65], [2.656, 1.584, 19.075], [9.85, 1.367, 18.843], [0.923, 9.633, 20.742], [4.425, 4.331, 20.84], [4.394, 0.586, 24.595], [9.648, 8.315, 22.833], [2.648, 8.317, 22.833], [7.828, 4.502, 20.813], [7.897, 7.204, 23.118], [2.698, 5.432, 20.561], [5.392, 6.446, 18.548], [4.397, 7.204, 23.119], [2.649, 4.54, 24.225], [2.759, 4.083, 19.014], [0.899, 5.835, 24.594], [8.678, 0.182, 16.618], [6.034, 5.451, 20.449], [4.563, 2.418, 17.267], [0.985, 4.396, 20.792], [0.897, 8.095, 19.373], [2.57, 6.885, 19.192], [7.899, 3.397, 24.65], [8.076, 1.718, 21.003], [9.645, 5.787, 22.638], [3.552, 5.591, 16.096], [7.898, 1.953, 23.125], [4.385, 1.616, 21.006], [0.897, 3.393, 24.653], [2.64, 0.538, 22.639], [4.482, 6.927, 20.944], [2.648, 5.789, 22.639], [9.644, 0.537, 22.64], [2.599, 0.282, 20.523], [4.397, 8.644, 24.646], [6.145, 0.538, 22.639], [7.86, 2.928, 19.395], [2.518, 9.358, 18.724], [0.895, 0.585, 24.597], [6.15, 5.788, 22.636], [6.151, 3.066, 22.836], [2.646, 9.791, 24.224], [9.653, 3.879, 19.286], [9.053, 7.317, 15.247], [6.315, 2.331, 15.391], [8.01, 4.52, 14.575], [7.656, 6.527, 13.833], [0.497, 5.649, 16.198], [1.028, 3.787, 15.315], [2.536, 2.318, 15.64], [9.97, 1.323, 16.755], [0.652, 2.948, 17.3], [8.237, 2.733, 17.299], [6.224, 8.983, 19.207], [9.962, 0.096, 12.014], [4.055, 8.082, 17.073], [0.941, 0.218, 16.576], [9.936, 2.249, 15.178], [1.74, 8.217, 14.9], [4.364, 2.409, 13.835], [9.743, 6.715, 18.981], [7.308, 3.685, 16.01], [2.419, 4.221, 13.81], [4.281, 9.624, 20.595], [4.943, 6.454, 16.612], [5.915, 6.975, 15.193], [4.186, 1.761, 15.633], [7.985, 8.3, 19.329], [7.912, 7.836, 17.621], [0.618, 8.036, 17.324], [9.66, 6.651, 16.798]]}, "run_times": ["melt and quench of 2 cells with the learned potential PET-MAD, 64 runs (173 atoms): 2,274 to 6,916 s each on 4 vCPUs (AMD EPYC, Intel Xeon).", "r²SCAN relaxation in VASP, 128 runs (173 atoms): 1,358 to 14,206 s each on 16 vCPUs (AMD EPYC, Intel Xeon).", "HSE06 single point in VASP, 4 runs (173 atoms): 2,264 to 3,886 s each on 16 vCPUs (AMD EPYC, Intel Xeon)."]}